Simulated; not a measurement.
{"formula": "Sr3P3N7", "space_group": "P2/c", "property": "vacancy", "of": {"defect": "Sr vacancy", "site": ["Sr", "2e", 0, 0.0387, 0.25], "charge": 0}, "method": {"name": "r²SCAN supercell, relaxed in a fixed cell", "program": "dft", "known_error": "In 25 pure metals the vacancy's energy was 0.3 eV from the measured one on average and up to 1.1 eV off, and five vacancies other than O's in compounds with a gap were 0.2 to 1.1 eV too low; no alloy or metallic compound was checked, and of magnetic compounds only two oxides, whose O vacancies were 0.3 and 0.9 eV too high."}, "notes": ["It is in a supercell of 78 atoms that repeats every 10.1 Å.", "In the compound the chemical potential of Sr is at most its element's, and wherever it is lower, the vacancy costs less by as much.", "Only the neutral defect was calculated, though in a crystal with a gap a charged one may cost less.", "An element's sites are numbered in the order in which the structure lists them.", "The remaining notes are on the crystal's structure and ground state.", "The gap in r²SCAN is typically 20 to 30% too narrow, by our tests."], "caution": "Some of these results are doubtful; see the notes after them.", "structure": {"cell": {"a": 6.897, "b": 7.439, "c": 7.09, "beta": 104.86}, "sites": [["Sr", "2e", 0, 0.0387, 0.25], ["Sr", "4g", 0.2371, 0.3964, 0.9497], ["P", "2f", 0.5, 0.1313, 0.25], ["P", "4g", 0.3257, 0.2068, 0.5754], ["N", "2f", 0.5, 0.7004, 0.25], ["N", "4g", 0.1094, 0.283, 0.5694], ["N", "4g", 0.3267, 0.014, 0.0996], ["N", "4g", 0.3826, 0.2669, 0.3667]], "relaxed_in": "r²SCAN", "starting_structure": "a calculated one from the Open Quantum Materials Database"}, "values": {"formation_energy_with_its_atom_put_in_its_element_eV": 6.46, "the_same_with_no_atom_moved_eV": 7.49, "element_as": "fcc Sr (space group Fm-3m, ferromagnetic in r²SCAN, unlike the real metal; the moments lower that metal by about 8 meV per Sr atom)", "change_of_net_moment_muB": null}, "ground_state": {"method": "r²SCAN", "program": "dft", "energy_above_hull_meV_per_atom": 0, "magnetic_order": "none"}, "notes_on_the_results": {"notes": ["Of the sites that DFT relaxed, the cheapest is Sr1.", "Relaxing moves the nearest atoms: 10 N by 0.08 Å outwards on average; 2 P by 0.01 Å inwards.", "It has no moment. A state with 1.9 μB lies 0.03 eV lower in this cell. It was set aside, since it lies higher once each has its estimated correction for band filling. That estimate is rough for such a vacancy, so its moment is unsure. The crystal's gap in r²SCAN is 3.73 eV, and the vacancy leaves 2.0 holes in the valence band or near it. Electrons or holes crowd the band of so small a cell, and an estimate of that, 0.13 eV, has been taken off the energy. Even so, the vacancy's energy can lie 0.5 eV from a lone one's.", "Many real oxides, nitrides and halides trap a hole on one or two anions beside a cation's vacancy, and a functional without exact exchange tends to spread it. So such a vacancy's empty levels may lie much deeper in the gap, and nothing here shows that it is a shallow acceptor.", "A learned potential (PET-OMat) gave DFT its first guesses, and found no other low minimum by pushing the atoms around this vacancy. Eight further starting structures for DFT had a new bond between two of the vacancy's anions. Those gave no clearly lower form. Also relaxed: Sr2 from its first guess, 0.38 eV higher (its largest move is Sr's 0.23 Å); Sr2 from a pushed guess, 0.95 eV higher (its largest move is Sr's 1.99 Å and its shortest new contact is N–Sr at 2.70 Å)."]}, "run_times": {"this_property": ["The learned potential PET-OMat, relaxations of a supercell with a vacancy (77 atoms, 2 defect positions): 2.6 min on 16 vCPUs (AMD EPYC).", "r²SCAN relaxation in a fixed cell, 24 runs (8 k-points): from 15 s (78 atoms, 6 steps) to 2.2 min (77 atoms, spin-polarised, 7 steps) on 16 vCPUs, summing to 23 min.", "r²SCAN single point, 27 runs (77 atoms): from 11 s (8 k-points) to 75 s (8 k-points, spin-polarised) on 16 vCPUs, summing to 21 min.", "r²SCAN single point, 2 runs (26 atoms): 13 s (24 k-points) and 22 s (54 k-points) on 4 vCPUs (AMD EPYC).", "Together these used 12 vCPU-hours.", "Its runs, timed or not, include those on the perfect crystal, but not any shared ones behind its element's energy."]}}